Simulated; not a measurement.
{"formula": "YPd3Ge2", "space_group": "P6_3/mmc", "property": "electric field gradients and quadrupole couplings", "method": {"name": "r²SCAN", "program": "our DFT code", "known_error": "In our tests on 74 crystals, 83 quadrupole couplings of various elements lay typically 10% from the measured ones, and within 25% four times in five, though small ones can be far off."}, "notes": ["The gradients are for atoms at rest. Vzz is the tensor's principal value of largest size. A coupling is the size of eQVzz/h, for the isotope's tabulated quadrupole moment Q (Stone, IAEA, INDC(NDS)-0833, 2021). A site's number counts its element's sites in the structure's order."], "caution": "Some of these results are doubtful; see the notes after them.", "structure": {"cell": {"a": 4.306, "c": 13.038}, "sites": [["Y", "2b", 0, 0, 0.25], ["Pd", "2a", 0, 0, 0], ["Pd", "4f", "1/3", "2/3", 0.0917], ["Ge", "4f", "1/3", "2/3", 0.6119]], "relaxed_in": "r²SCAN", "starting_structure": "a calculated one from the Alexandria database"}, "values": {"sites": {"Y": {"Vzz_1e21_V_per_m2": -2.45, "asymmetry": 0.0}, "Pd1": {"Vzz_1e21_V_per_m2": 6.12, "asymmetry": 0.0, "isotope": "105Pd", "quadrupole_coupling_size_MHz": 97.6, "highest_NQR_line_MHz": 29.3}, "Pd2": {"Vzz_1e21_V_per_m2": 3.02, "asymmetry": 0.0, "isotope": "105Pd", "quadrupole_coupling_size_MHz": 48.1, "highest_NQR_line_MHz": 14.4}, "Ge": {"Vzz_1e21_V_per_m2": 5.32, "asymmetry": 0.0, "Vzz_axis": "along c (towards a neighbouring Pd)", "isotope": "73Ge", "quadrupole_coupling_size_MHz": 25.2, "highest_NQR_line_MHz": 4.2}}}, "ground_state": {"method": "r²SCAN", "program": "our DFT code", "energy_above_hull_meV_per_atom": 60, "magnetic_order": "none"}, "notes_on_the_results": {"notes": ["By Löwdin's projections, Ge's p orbital along the axis of Vzz holds 0.96 electrons, and the two across it 1.02 each on average. These counts move charge from anions to cations, so they compare only between sites with like neighbours, and to about 0.03 electron. In our tests an imbalance of under 0.2 electron followed the gradient poorly.", "The gradient at Pd1 and Pd2 is what is left of large parts that cancel. In our repeats of gradients over 0.3 × 10²¹ V/m² that passed our other checks, our DFT code's and VASP's sizes differed by over a quarter at 3 of 36 sites of Pd and 12 of 55 of Pt.", "At Y, Pd1 and Pd2, a coarser mesh of k-points may change the gradient by up to a quarter, or by 0.04 × 10²¹ V/m² where it is small.", "The remaining notes are on the crystal's structure and ground state.", "The crystal lies 60 meV per atom above another structure of this formula, one from Alexandria in space group C2/m."]}, "run_times": {"this_property": ["Our DFT code, r²SCAN single point with electric field gradients (12 atoms, 1,125 k-points): 14 s on 16 vCPUs (Intel Xeon).", "Our DFT code, r²SCAN single point with electric field gradients (12 atoms, 576 k-points): 23 s on 4 vCPUs (Intel Xeon).", "Our DFT code, r²SCAN single point (12 atoms, 576 k-points): 28 s on 4 vCPUs (Intel Xeon).", "Together these used 7.1 vCPU-minutes."]}}